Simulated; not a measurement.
{"formula": "Cu(NO3)2", "space_group": "P-1", "property": "lattice thermal conductivity", "of": {"temperature_K": 600}, "method": {"name": "the phonons' Boltzmann equation with three-phonon, four-phonon and isotope scattering but none by spins, and wave-like tunnelling between branches, on forces from r²SCAN+rVV10", "program": "The DFT code, phono3py 4.13 and FourPhonon 1.3, with our own scripts for the force constants", "known_error": "Our test against measurement left out runs that failed such a check."}, "notes": ["The crystal is taken as perfectly ordered, and any mixing of its elements on one kind of site, as in a solid solution, would usually lower the conductivity, and greatly if their masses differ widely.", "The forces are those of the ferromagnetic state that was calculated, at 0 K. Heat that the spins carry is left out, and so is their scattering of phonons. That scattering would lower the lattice's part, above all where the spins are disordered. In our test at 300 K, MnF₂, MnO and MnTe, and NiO and Fe₂O₃ with a U, came out at 0.7 to 1.4 times their measured conductivities, but Cr₂O₃ at 3.4 times.", "An element's sites are numbered in the order in which the structure lists them.", "Wavevectors q are in the reciprocal axes of the conventional cell.", "The remaining notes are on the crystal's structure and ground state.", "Without a U, the gap in r²SCAN+rVV10 of a compound with moments on an open d shell can be several times too narrow.", "r²SCAN+rVV10 can choose the wrong magnetic order, or give one to a crystal that really has none."], "caution": "Some of these results are doubtful; see the notes after them.", "structure": {"cell": {"a": 4.523, "b": 4.753, "c": 4.955, "alpha": 93.61, "beta": 90.5, "gamma": 117.87}, "sites": [["Cu", "1a", 0, 0, 0], ["N", "2i", 0.3404, 0.6728, 0.7631], ["O", "2i", 0.0661, 0.6841, 0.7661], ["O", "2i", 0.3398, 0.4144, 0.7466], ["O", "2i", 0.3901, 0.066, 0.2283]], "relaxed_in": "r²SCAN+rVV10", "starting_structure": "a calculated one from the Alexandria database"}, "values": {"conductivity_W_per_m_K": null}, "ground_state": {"method": "r²SCAN+rVV10", "program": "dft", "energy_above_hull_meV_per_atom": 7, "magnetic_order": "ferromagnetic", "kind_of_order_is_decided_in_this_method": false}, "notes_on_the_results": {"notes": ["The conductivity isn't settled, since much of the heat would pass by tunnelling between modes, which this method overestimates in a crystal of weakly bound layers, chains or molecules.", "The solution itself came to 1.87 W/(m K), as a mean over directions. That and the figures below may be far off, and count as no values. The force constants were fitted to the forces in 158 randomly displaced supercells, with Born charges found by perturbation theory with PBEsol+U, on the crystal as relaxed in that, with a U of 7 eV on Cu.", "By direction, the solution came to 3.39 W/(m K) along a, 1.87 along b and 0.67 along c, and its principal values are 0.65, 1.57 and 3.40. The lowest lies 6° from c. The lowest isn't settled, since much of it is tunnelling between modes, which this method overestimates across weakly bound layers or chains.", "The heat capacity is 3.26 MJ/(m³ K). In displacements as large as classical thermal motion's, the cubic forces are 18% of the harmonic ones. The strongest bonds set that figure, which says little of a loosely held atom. Over all the modes, most of which carry little heat, the phonons' widths are on average 7.0% of their frequencies, and would be 3.6% without four-phonon scattering. Four-phonon collisions make 29% of the scattering of those that carry the heat.", "Half of the heat is carried by phonons below 63 cm⁻¹, and nine tenths below 184, in a spectrum that reaches 1518 and whose widest gap runs from 377 to 712. Half is carried by free paths of over 6.1 nm, in modes that hold 1.2% of the heat capacity. Half is carried by phonons that are faster than 2.8 km/s, and half by those that live longer than 1.9 ps. These medians follow whichever modes still carry the heat, so more scattering can raise them.", "By frequency, in steps of 50 cm⁻¹ from zero, the shares of the heat are 36, 41, 11, 4, 2, 1 and 1%, with 4% above 350. By branch, counted from the lowest at each wavevector, the first 6 carry 20, 29, 35, 1, 2 and 1%, and the other 21 together 11%.", "These are the 8 modes with the largest shares of the heat on this mesh of 1,089 wavevectors, each with its number of equivalent wavevectors, its frequency, speed and lifetime, and their joint share: branch 3 at q = (1/11, 0, 0), ×2, 47 cm⁻¹, 6.4 km/s, 8.0 ps, 3.2%; branch 3 at q = (1/11, −1/11, 0), ×2, 48 cm⁻¹, 6.4 km/s, 7.1 ps, 2.8%; branch 3 at q = (1/11, 0, −1/9), ×2, 51 cm⁻¹, 5.9 km/s, 6.7 ps, 2.1%; branch 3 at q = (1/11, −1/11, 1/9), ×2, 49 cm⁻¹, 6.0 km/s, 5.1 ps, 1.6%; branch 3 at q = (1/11, 0, 1/9), ×2, 49 cm⁻¹, 5.9 km/s, 4.2 ps, 1.2%; branch 2 at q = (1/11, 0, 0), ×2, 26 cm⁻¹, 3.7 km/s, 9.1 ps, 1.2%; branch 3 at q = (−1/11, 1/11, 1/9), ×2, 52 cm⁻¹, 5.6 km/s, 4.3 ps, 1.2%; branch 3 at q = (0, 1/11, 0), ×2, 33 cm⁻¹, 4.5 km/s, 5.3 ps, 1.0%. The modes nearest Γ also stand for the longer waves that the mesh misses, so their shares, and those of the lowest frequencies, depend on the mesh. The four-phonon rates are sampled at random, so the lifetime and share of a mode that is scattered mostly that way can be far off.", "It would be 42% higher without four-phonon scattering, the same with one isotope of each element, and 1% lower by relaxation times, which treat every collision as resisting the flow. Tunnelling between modes gives 21% of it, or 0.39 W/(m K), which is left out of the shares of the heat above. Our own correction for the longest sound waves, which phono3py's mesh samples poorly, gives 9% of the conductivity. In grains of 100 nm, whose walls scatter every phonon, it is 1.71 W/(m K), or 91% as much. That includes 0.39 W/(m K) of tunnelling, which was calculated again with the walls' scattering added to the modes' widths. Of the heat in those grains, tunnelling aside, half is carried below 67 cm⁻¹ and nine tenths below 200, and the lowest three branches carry 82%. Tunnelling isn't calculated again for the mean values without four-phonon scattering and with one isotope of each element, but is held at 0.39 W/(m K).", "By the fitted force constants, the lowest optical mode at Γ is 126 cm⁻¹, with 81% of its kinetic energy on O (32% on O1 and 25% on O2) and 19% on N; and the lowest mode of the waves that double the cell, at q = (0, 0, 1/2), is 37 cm⁻¹, with 49% of its kinetic energy on O (17% on O3 and 17% on O1), 37% on Cu and 14% on N. Under 40 cm⁻¹ the fit can be off by tens of cm⁻¹, and can hide a weak instability. A mode can be low because its atoms are heavy, so these shares needn't show which atom is held most loosely.", "At 600 K its phonons are strongly damped. Heat then also shifts their frequencies, which is left out, and can change the value by a third or more.", "A separate calculation of its harmonic spectrum, by frozen waves, found no imaginary mode at its own wavevectors.", "The remaining notes are on the crystal's structure and ground state.", "The crystal lies 7 meV per atom above another structure of this formula, one from the Materials Project in space group Pmn2_1.", "The magnetic order is undecided, since the lowest states are too close to rank with confidence."]}, "run_times": {"this_property": ["Drawing of randomly displaced supercells: 1 s on 4 vCPUs (AMD EPYC).", "r²SCAN+rVV10 single point, 162 runs (spin-polarised): from 5 s (27 atoms, 3×3×3 k-mesh) to 72 s (45 atoms, 16 k-points) on 16 vCPUs, summing to 35 min.", "PBEsol+U single point, 4 runs (9 atoms, spin-polarised): from 6 s (48 k-points, light settings) to 13 s (120 k-points) on 4 vCPUs (Intel Xeon), summing to 36 s.", "PBEsol+U search for the lowest filling of the orbitals, 2 runs (9 atoms, 36 k-points, spin-polarised, light settings): 4 to 9 s each on 4 vCPUs.", "PBEsol+U relaxation, 3 runs (9 atoms, spin-polarised): from 5 s (100 k-points, 2 steps) to 18 s (120 k-points, 12 steps) on 16 vCPUs, summing to 37 s.", "PBEsol+U single point with band energies, 3 runs (9 atoms, 384 k-points, spin-polarised): from 11 s (bands at 45 k-points) to 14 s (bands at 324 k-points) on 16 vCPUs, summing to 37 s.", "PBEsol+U DFPT permittivity and Born charges with their ground state (9 atoms, 252 k-points, further k-points of its own for the field's response, spin-polarised): 18 s on 16 vCPUs (AMD EPYC).", "phono3py and FourPhonon, phonon Boltzmann transport with three-phonon scattering and randomly sampled four-phonon processes, after a fit of force constants to given forces (9 atoms, 1,089 three-phonon q-points): 9.0 min on 16 vCPUs (AMD EPYC).", "Together these used 12 vCPU-hours."]}}